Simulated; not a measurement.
{"formula": "Ba2In6Ga3", "space_group": "P-62m", "property": "orbital make-up of the electronic states", "method": {"name": "r²SCAN, with Löwdin's projections of the states", "program": "our DFT code", "known_error": "In our tests on 61 crystals, our DFT code and VASP agreed within 0.05 eV on a centre and 1 point on a share nine times in ten, but another choice of orbitals often changes a share by 10 to 60% of itself, and typically moves a centre by 0.1 eV, or by 0.3 for an early metal's d and 0.7 for a metal's p."}, "notes": ["Our DFT code projects the states on free atoms' orbitals, made orthogonal by Löwdin's method, and our own script averages over energy, so counts and shares are approximate.", "A shell's centre is the mean energy of the middle 80% of its filled states, over all its element's atoms, and its marks are the means around their 10% and 90% points. Its count includes its share of the bonds, so a formally empty shell has one too.", "Energies are from the Fermi level, and states are counted down to −17 eV. A shell may have gaps between its marks, so its centre is a mean and needn't be a level. Weight in a distant band can pull a mark far out, and the centre too.", "Densities of states are of both spins, and are converged to about 5%, except beside narrow peaks and in dips. Those at the Fermi level are averaged over about 0.1 eV, so beside a steep edge they take in its tail.", "The rest of the states lies in shells that aren't named, such as most elements' outer s, or in no orbital, as between the atoms. Most metals' empty p shells aren't projected on, so their neighbours' counts and shares take in part of that weight.", "The empty d shell of Ba is projected on for the shares, and not for the counts.", "The d shell of Ba is wide enough to take in part of the neighbours' states, so its weight at the Fermi level can be too high.", "These states are calculated without spin–orbit coupling, which would split Ba 5p and In 5p."], "structure": {"cell": {"a": 8.412, "c": 4.98}, "sites": [["Ba", "2c", "1/3", "2/3", 0], ["In", "3f", 0.2018, 0, 0], ["In", "3g", 0.6915, 0, 0.5], ["Ga", "3g", 0.3598, 0, 0.5]], "relaxed_in": "r²SCAN", "starting_structure": "a calculated one from the Alexandria database"}, "values": {"filled_shells": {"Ba 5p": {"electrons_per_atom": 5.9, "centre_eV": -14.22, "lower_mark_eV": -14.4, "upper_mark_eV": -13.7}, "In 5s": {"electrons_per_atom": 1.2, "centre_eV": -5.63, "lower_mark_eV": -8.9, "upper_mark_eV": -1.8}, "In 5p": {"electrons_per_atom": 2.0, "centre_eV": -3.33, "lower_mark_eV": -8.5, "upper_mark_eV": -0.8}, "Ga 4s": {"electrons_per_atom": 1.2, "centre_eV": -6.58, "lower_mark_eV": -9.0, "upper_mark_eV": -2.6}, "Ga 4p": {"electrons_per_atom": 2.4, "centre_eV": -3.07, "lower_mark_eV": -7.3, "upper_mark_eV": -0.9}}, "states_at_the_fermi_level_per_eV_per_atom": 0.41, "mean_states_per_eV_per_atom_in_ranges_from_the_fermi_level": {"−1.5 to 0 eV": 0.33, "−0.3 to 0 eV": 0.28, "0 to 0.3 eV": 0.43, "0 to 1.5 eV": 0.48}, "shares_at_the_fermi_level_percent": {"In 5p": 39, "Ba 5d": 25, "In 5s": 14, "Ga 4p": 12, "Ga 4s": 5, "the rest": 4}, "states_at_the_fermi_level_per_eV_per_atom_of_its_element": {"Ba 5d": 0.56, "In 5s": 0.1, "In 5p": 0.29, "Ga 4s": 0.082, "Ga 4p": 0.18}}, "ground_state": {"method": "r²SCAN", "program": "our DFT code", "energy_above_hull_meV_per_atom": 64, "magnetic_order": "none"}, "notes_on_the_results": {"notes": ["Within 1.5 eV of the Fermi level the density of states, per eV and atom and averaged over about 0.1 eV, is highest (0.64) at the upper end of that range. Within 1.5 eV of the Fermi level it is lowest (0.25) at −0.25 eV."]}, "run_times": {"this_property": ["Our DFT code, r²SCAN single point with density of states, 2 runs (11 atoms, 175 k-points, 1,053-point k-mesh for the density of states): 31 to 32 s each on 16 vCPUs (AMD EPYC).", "Of these, the runs added for the analysis of the shells (methods run: r²SCAN) used 8.3 vCPU-minutes.", "Of these, the runs added for the analysis of the Fermi level (methods run: r²SCAN) used 8.5 vCPU-minutes.", "A calculation may also rest on runs that weren't added for it."]}}